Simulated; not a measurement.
{"formula": "RhBr3", "space_group": "P-31c", "property": "relaxed structure and formation energy", "method": {"name": "r²SCAN+rVV10", "program": "dft", "known_error": "On layered crystals in our tests, it missed measured formation enthalpies by 0.08 eV per atom and volumes by 1.9% on average. Its competing phases and elements may have used any of our builds. Put on one zero, their energies agreed within 0.13 meV per atom in nine of ten, but about one magnetic run in fifty ended in another state."}, "notes": ["A learned potential took the relaxation's first steps, and DFT finished it. No distortion of lower symmetry was looked for, except any that an order of spins or orbitals brings, so the crystal may be unstable against one.", "The hull is built from a list of measured and predicted phases of these elements, in the same method. Most of those were relaxed by a learned potential and then loosely by DFT, which in a few left the potential's cell as it was.", "In our tests the cohesive energies of 22 transition metals missed by 0.4 eV per atom on average, and a compound carries its elements' errors in proportion.", "A label such as Rh1 counts that element's sites, in the structure's order.", "The formation energy is relative to fcc Rh and solid Br₂.", "The list of phases keeps few compounds that are far from stable, so others may well be bound, and the lowest mixture would then be lower.", "In our tests on compounds of Rh, Ir, Pd, Pt or Au with oxygen or a halogen, the gap in r²SCAN+rVV10 was typically 30 to 50% narrower than HSE06's, which may itself be too wide."], "structure": {"cell": {"a": 6.3, "c": 11.98}, "sites": [["Rh", "2a", 0, 0, 0.25], ["Rh", "2c", "1/3", "2/3", 0.25], ["Br", "12i", 0.0156, 0.3337, 0.1329]], "relaxed_in": "r²SCAN+rVV10", "before_relaxation": {"source": "a calculated one from the Open Quantum Materials Database", "space_group": "P-31c", "cell": {"a": 6.366, "c": 12.571}, "sites": [["Rh", "2a", 0, 0, 0.25], ["Rh", "2c", "1/3", "2/3", 0.25], ["Br", "12i", 0.0178, 0.3335, 0.1378]]}}, "values": {"formation_energy_eV_per_atom": -0.563, "energy_above_hull_meV_per_atom": 0, "cohesive_energy_eV_per_atom": 3.13, "band_gap_eV": 1.53, "gap_is_direct": false, "least_direct_gap_eV": 1.56, "density_g_per_cm3": 5.53, "volume_Å3_per_atom": 25.73, "magnetic_order": "none", "dimensions_of_bonding": 2, "is_polar": false, "nearest_neighbours_Å": {"Rh–Br": 2.48}, "neighbours": {"Rh1": "6 Br at 2.49 Å [RhBr₆ octahedron]", "Rh2": "6 Br at 2.48 Å [RhBr₆ octahedron]", "Br": "2 Rh at 2.48 and 2.49 Å (94° apart)"}, "shortest_distances_of_other_pairs_Å": {"Rh–Rh": 3.64}, "lowest_mixture_of_other_formulas": [{"formula": "Br2", "share_of_atoms": 0.75}, {"formula": "Rh", "share_of_atoms": 0.25}], "energy_above_that_mixture_meV_per_atom": -563}, "measured": ["Measured on RhBr3 (monoclinic, C2/m): density 5.56 g/cm³.", "Measured on RhBr3 (C2/m): formation enthalpy -50.4 kcal/mol, or -0.546 eV/atom (298 K).", "Measured on RhBr3 (C2/m): formation enthalpy -50 kcal/mol (298 K).", "Measured on RhBr3 (C2/m): formation enthalpy -209.3 kJ/mol (298 K)."], "notes_on_the_results": {"notes": ["Through its 6 Br, each Rh shares edges with 3 Rh.", "The strongest bonds, judged by their lengths, form layers, and the shortest contact between those is Br–Br at 3.79 Å.", "Another structure of this formula, one from the Materials Project in space group C2/m, is level with the crystal, and has nearly the same volume.", "No moments survive from a start with parallel spins.", "The band gap is indirect, from M to a point near k = (0.57, −0.19, 0.25). At their nearest, the two edges' k-points lie 0.23 Å⁻¹ apart. The least direct gap lies at M. Here k is in the reciprocal axes of the conventional cell."]}, "run_times": {"relaxation_and_ground_state": ["The learned potential PET-MAD, first guess at the structure, which DFT may not use (16 atoms): 13 s on 4 vCPUs (Intel Xeon).", "r²SCAN+rVV10 single point (16 atoms, 32 k-points, spin-polarised): 15 s on 4 vCPUs (Intel Xeon).", "r²SCAN+rVV10 relaxation, 2 runs (16 atoms): 5 s (32 k-points, 6 steps) and 5 s (144 k-points, 2 steps) on 16 vCPUs (AMD EPYC).", "r²SCAN+rVV10 single point with band energies, 2 runs (16 atoms, 32 k-points): 12 s (bands at 39 k-points) and 15 s (bands at 46 k-points) on 16 vCPUs (Intel Xeon).", "Together these used 12 vCPU-minutes."]}}